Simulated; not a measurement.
{"material": "amorphous In₇₂Hf₂₈ oxide", "nominal_atomic_percent": {"Hf": 10.61, "In": 27.27, "O": 62.12}, "how_its_cells_were_made": "The learned potential PET-MAD-S 1.6 cooled 6 melts of about 102 atoms (starting temperature 4200 to 4500 K) at 92 to 98 K/ps, with its pressure corrected to DFT's, to 45% of their starting temperature, and then to 300 K in a few ps. VASP, in r²SCAN+rVV10 without spin, then relaxed each glass's atoms and volume at 0 K. Springs kept the hot anions from pairing. So fast a quench leaves more disorder than a real glass has, and the composition may really crystallise or unmix.", "cell": "Number 5 of 6. One cell's values scatter about the glass's.", "atoms_in_the_cell": {"Hf": 10, "In": 28, "O": 62}, "structure": {"method": "A learned potential's quench, last relaxed in r²SCAN+rVV10 by our DFT code.", "cubic_cell_side_angstrom": 10.979, "positions_angstrom": {"Hf": [[2.04, 4.2, 2.66], [8.21, 8.05, 9.1], [2.63, 9.82, 10.52], [7.79, 7.99, 5.12], [5.16, 7.6, 10.35], [8.89, 2.18, 9.78], [10.04, 10.4, 0.53], [6.29, 0.15, 10.21], [10.46, 5.33, 5.47], [4.79, 6.53, 6.95]], "In": [[7.48, 5.2, 7.93], [1.11, 2.09, 0.39], [9.95, 7.75, 2.86], [1.79, 10.04, 2.81], [10.74, 9.71, 5.65], [7.94, 10.59, 7.24], [10.74, 1.81, 6.7], [2.08, 7.13, 4.94], [7.05, 0.29, 4.46], [4.44, 3.97, 4.98], [4.46, 10.13, 7.53], [5.84, 2.47, 7.67], [2.82, 4.96, 9.95], [4.63, 9.17, 4.58], [2.65, 1.3, 5.48], [3.97, 1.36, 2.23], [2.74, 1.92, 8.52], [0.84, 7.33, 0.19], [10.74, 4.57, 8.92], [7.17, 2.21, 1.87], [10.58, 1.83, 3.42], [8.56, 5.56, 0.29], [5.47, 3.73, 10.66], [8.01, 3.28, 5.09], [6.26, 5.61, 2.83], [3.55, 6.8, 1.95], [1.63, 7.38, 8.06], [7.07, 8.64, 1.77]], "O": [[7.38, 1.64, 6.16], [3.2, 10.6, 1.39], [0.46, 8.83, 3.82], [5.52, 7.21, 1.71], [6.49, 9.31, 3.7], [1.04, 8.22, 6.33], [7.03, 4.3, 1.23], [9.0, 6.04, 9.11], [9.66, 2.96, 8.07], [4.11, 3.45, 9.06], [4.62, 5.6, 10.87], [0.4, 5.59, 7.11], [4.23, 9.26, 9.39], [6.39, 3.96, 4.02], [2.95, 2.92, 1.21], [1.01, 5.5, 4.05], [7.87, 7.02, 3.1], [10.19, 3.26, 5.05], [0.37, 3.27, 2.14], [1.02, 6.06, 9.61], [10.45, 1.09, 10.36], [6.93, 9.59, 8.92], [7.32, 7.29, 10.87], [7.05, 3.56, 9.23], [5.74, 4.62, 6.87], [10.12, 6.61, 1.17], [3.12, 8.15, 3.47], [3.39, 5.67, 5.78], [2.23, 0.74, 10.14], [1.96, 5.65, 1.19], [9.54, 3.84, 10.72], [7.58, 1.04, 8.78], [4.46, 2.26, 6.13], [0.53, 0.66, 4.92], [5.87, 9.52, 0.35], [4.07, 5.08, 3.07], [3.23, 7.91, 0.26], [8.98, 9.48, 1.98], [9.68, 7.11, 4.88], [8.36, 8.19, 7.08], [9.5, 9.12, 10.1], [6.04, 7.09, 5.38], [1.27, 8.79, 9.48], [8.48, 1.79, 3.46], [3.36, 10.85, 4.08], [1.38, 3.4, 9.7], [3.51, 6.58, 8.57], [5.81, 1.25, 3.12], [4.99, 0.86, 8.79], [5.56, 1.8, 0.47], [10.01, 10.92, 7.22], [3.89, 8.36, 6.39], [1.62, 2.61, 6.87], [8.04, 0.85, 0.39], [6.2, 6.91, 8.56], [0.33, 0.56, 1.92], [0.79, 9.26, 0.97], [2.7, 0.14, 7.24], [2.89, 2.75, 3.89], [8.65, 9.9, 5.06], [8.52, 5.03, 6.14], [6.05, 10.2, 6.14]]}}, "density": {"method": "The volume that VASP's r²SCAN+rVV10 gave after the learned potential's quench.", "known_error": "It was 4% from the measured density (root mean square) in 45 oxide glasses and dense films.", "g_per_cm3": 7.52}, "thermal_conductivity": {"method": "Calculated by the harmonic theory of Allen and Feldman, in r²SCAN+rVV10 without spin, by our plane-wave PAW DFT code. That relaxed the cell's atoms again at its volume, to 0.003 eV/Å, and found its force constants by perturbation theory, at 500 eV and Γ. They were interpolated to 4×4×4 wavevectors, with the long-ranged forces of the Born charges. A mode's diffusivity sums its couplings to the others by the heat flux, and we gave that sum's delta function a Gaussian's standard deviation of 1 meV, which is four spacings of the lower half of the modes. The modes have Bose–Einstein statistics, and the structure is frozen at every temperature. Anharmonicity, the long free paths of sound waves, any electrons' heat and a film's interfaces are left out.", "known_error": "It usually reads low, and it failed its check on films. For about 55 bulk oxide glasses at room temperature, it gave a median 0.8 of the measured value, and 0.65 to 1.1 for eight in ten. About a quarter of those were measured as diffusivities, which we multiplied by our own heat capacities. For 19 oxide and nitride films the median was 0.8 too, but that range was 0.5 to 1.6, and it predicted the changes between one laboratory's films no better than assuming none. In–Zn and In–Ga–Zn oxides read 0.45 to 0.75, and no oxide of Hf or Zr could be checked. Other temperatures are nearly unchecked, and the cold values can be much lower still, as Si₃N₄'s was at 100 K.", "cautions": ["Some of these results are doubtful; see the notes after them."], "at_300_k_w_per_m_k": 0.795, "along_x_y_and_z_at_300_k_w_per_m_k": [0.773, 0.802, 0.812], "by_temperature_w_per_m_k": {"100 K": 0.433, "150 K": 0.575, "200 K": 0.676, "250 K": 0.747, "300 K": 0.795, "400 K": 0.855, "500 K": 0.887, "600 K": 0.906}, "notes_on_the_results": {"cautions": ["In this cell, the Bragg reflections are near or over our limit for a glass, so there may be some crystalline order."]}}, "dielectric_response": {"method": "Perturbation theory in r²SCAN+rVV10 by our DFT code, on a shifted 2×2×2 mesh, with the ions' part from the harmonic modes at Γ. One soft mode can dominate that part in a cell.", "known_error": "These weren't themselves checked against measurements. In 356 oxide cells both constants were a median 2% above those of a method in VASP, whose static constant erred by about 25% against measured oxides. That one was 1.6 to 1.8 times too high for five of nine films with much La or Zr, and only 0.4 to 0.6 of the four highest measured constants, those of Nb₂O₅, SrTa₂O₆, LaLuO₃ and a bismuth borate.", "electronic_dielectric_constant": 4.33, "static_dielectric_constant": 18.8, "mean_born_charges_e": {"Hf": 4.95, "In": 3.29, "O": -2.28}}, "run_times": ["r²SCAN+rVV10 relaxation, perturbation theory with a field and Allen–Feldman sums in our DFT code (100 atoms): 781 s on 16 vCPUs (AMD EPYC)."]}